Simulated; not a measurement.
{"formula": "LaN", "space_group": "F-43m", "property": "orbital make-up of the electronic states", "method": {"name": "r²SCAN, with Löwdin's projections of the states", "program": "our DFT code", "known_error": "In our tests on 61 crystals, our DFT code and VASP agreed within 0.05 eV on a centre and 1 point on a share nine times in ten, but another choice of orbitals often changes a share by 10 to 60% of itself, and typically moves a centre by 0.1 eV, or by 0.3 for an early metal's d and 0.7 for a metal's p."}, "notes": ["Our DFT code projects the states on free atoms' orbitals, made orthogonal by Löwdin's method, and our own script averages over energy, so counts and shares are approximate.", "A shell's centre is the mean energy of the middle 80% of its filled states, over all its element's atoms, and its marks are the means around their 10% and 90% points. Its count includes its share of the bonds, so a formally empty shell has one too.", "What a shell has below the lowest energy that is counted, as in the 2s bands of N, O and F, is left out, so its count can be short.", "Energies are from the valence-band top, and states are counted down to −12 eV. A shell may have gaps between its marks, so its centre is a mean and needn't be a level. Weight in a distant band can pull a mark far out, and the centre too.", "The shares of the highest filled and the lowest empty state are means over any states that are degenerate with them. Those within 0.3 eV can differ, since a flatter band nearby can outweigh that state.", "The d shell of La is wide enough to take in part of the neighbours' states, so its weight in the filled states can be too high.", "The f shell of La is empty in the free atom, so its count is mixed in from other states, and its weight in the filled states depends much on the projection.", "r²SCAN puts the empty f levels of La too low, so their share of the lowest empty states can be too high.", "The remaining notes are on the crystal's structure and ground state.", "The gap in r²SCAN is typically 20 to 30% too narrow, by our tests."], "caution": "Some of these results are doubtful; see the notes after them.", "structure": {"cell": {"a": 5.605}, "sites": [["La", "4a", 0, 0, 0], ["N", "4c", 0.25, 0.25, 0.25]], "relaxed_in": "r²SCAN", "starting_structure": "a calculated one from the Open Quantum Materials Database"}, "values": {"filled_shells": {"La 5d": {"electrons_per_atom": 1.7, "centre_eV": -1.89, "lower_mark_eV": -8.4, "upper_mark_eV": -0.6}, "La 4f": {"electrons_per_atom": 0.2, "centre_eV": -1.09, "lower_mark_eV": -5.5, "upper_mark_eV": -0.3}, "N 2p": {"electrons_per_atom": 3.9, "centre_eV": -1.16, "lower_mark_eV": -2.0, "upper_mark_eV": -0.3}}, "shares_within_0.3_eV_of_the_valence_band_top_percent": {"N 2p": 76, "La 5d": 12, "La 4f": 6, "the rest": 6}, "shares_within_0.3_eV_of_the_conduction_band_bottom_percent": {"La 4f": 23, "N 2p": 2, "the rest": 75}, "shares_of_the_highest_filled_state_percent": {"N 2p": 80, "La 5d": 8, "La 4f": 6, "the rest": 6}, "shares_of_the_lowest_empty_state_percent": {"La 4f": 21, "the rest": 79}}, "ground_state": {"method": "r²SCAN", "program": "our DFT code", "energy_above_hull_meV_per_atom": 93, "magnetic_order": "none"}, "notes_on_the_results": {"notes": ["The rest of the states lies in shells that aren't named, such as most elements' outer s, or in no orbital, as between the atoms. At the conduction-band bottom it is so large that the named shells are a poor description. Most metals' empty p shells aren't projected on, so their neighbours' counts and shares take in part of that weight.", "The remaining notes are on the crystal's structure and ground state.", "The crystal lies 93 meV per atom above another structure of this formula, one from our own calculations in space group I4mm.", "Another structure of this formula, a measured one (COD 1537959) in space group Fm-3m, lies 81 meV per atom below the crystal."]}, "run_times": {"this_property": ["Our DFT code, r²SCAN single point with density of states (2 atoms, 8×8×8 k-mesh, 17×17×17 k-mesh for the density of states): 4 s on 4 vCPUs (AMD EPYC)."]}}